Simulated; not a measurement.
{"formula": "Tb2HfS5", "space_group": "Pnma", "property": "band gap under pressure", "method": {"name": "r²SCAN, from cells of slightly less and more volume with the shape and atoms relaxed, at 0 K", "program": "our DFT code", "known_error": "In our tests of r²SCAN on nine mostly stiff crystals without moments, the gap's dE/d ln V was on average 1.0 eV from the measured one and its dE/dP 7 meV per GPa, though a soft crystal's error per GPa can be many times that; none of those tests used our PAW files with 4f in the core."}, "notes": ["With 4f held in the core, the band edges are those of the other electrons, and the real crystal may have a 4f level between them.", "The slopes leave out spin–orbit coupling, which can change them.", "The remaining notes are on the crystal's structure and ground state.", "Tb is calculated as trivalent, with its 4f electrons held in the core, so their moment and levels are left out. Its PAW file is pslibrary's, regenerated with an added f projector that was set by agreement with VASP.", "The gap in r²SCAN is typically 20 to 30% too narrow, by our tests.", "The ground state's values with spin–orbit coupling are our DFT code's without it, plus the changes that VASP finds in r²SCAN, since our DFT code can't add it with our PAW files that hold 4f electrons in the core."], "structure": {"cell": {"a": 11.539, "b": 7.754, "c": 7.263}, "sites": [["Tb", "8d", 0.1783, 0.0024, 0.0235], ["Hf", "4c", 0.4944, 0.25, 0.0748], ["S", "4c", 0.207, 0.25, 0.312], ["S", "4c", 0.3186, 0.25, 0.8339], ["S", "4c", 0.4963, 0.25, 0.4466], ["S", "8d", 0.0925, 0.0357, 0.6609]], "relaxed_in": "r²SCAN", "starting_structure": "a calculated one from the Materials Project"}, "values": {"gap_slope_with_pressure_meV_per_GPa": -17.7, "gap_slope_with_log_volume_eV": 1.63, "least_direct_gap_slope_with_log_volume_eV": 1.63, "hydrostatic_bulk_modulus_GPa": 92.1}, "ground_state": {"method": "r²SCAN", "program": "our DFT code", "energy_above_hull_meV_per_atom": 0, "band_gap_eV": 1.48, "band_gap_with_spin_orbit_eV": 1.44, "magnetic_order_without_4f_moments": "none"}, "notes_on_the_results": {"notes": ["With 2% less and more volume (steps of 0.02 in ln V), and the shape and atoms relaxed, the pressure changes by +1.91 and −1.77 GPa, which is a bulk modulus of 92.1 GPa. Each 1% of volume changes a by 0.41%, b by 0.23% and c by 0.36%.", "The r²SCAN gap changes by −33 meV when squeezed and by +32 meV when stretched, so dE/d ln V is 1.63 eV and dE/dP is −17.7 meV per GPa.", "The gap stays direct, so the least direct gap has nearly the same slope."]}, "run_times": {"this_property": ["Our DFT code, r²SCAN relaxation in a fixed cell, 6 runs (32 atoms, 72 k-points): from 21 s (2 steps) to 2.1 min (5 steps) on 16 vCPUs, summing to 8.4 min.", "Our DFT code, r²SCAN single point with band energies, 3 runs (32 atoms, 18 k-points, bands at 33 k-points): 18 to 28 s each on 16 vCPUs (Intel Xeon), summing to 67 s.", "Together these used 2.5 vCPU-hours."]}}